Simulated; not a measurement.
{"formula": "Pt5Cu6", "space_group": "P1", "property": "electric field gradients and quadrupole couplings", "method": {"name": "r²SCAN", "program": "dft", "known_error": "These runs use's own PAW data, which differ from the ground state's."}, "notes": ["The gradients are for atoms at rest. Vzz is the tensor's principal value of largest size. A coupling is the size of eQVzz/h, for the isotope's tabulated quadrupole moment Q (Stone, IAEA, INDC(NDS)-0833, 2021). A site's number counts its element's sites in the structure's order.", "Spin–orbit coupling is left out, which can move the gradients at and beside Pt. In our tests it moved some heavy elements' by next to nothing, and Bi's in Bi₂Se₃ by over half."], "caution": "Some of these results are doubtful; see the notes after them.", "values": {"sites": {"Pt1": {"Vzz_1e21_V_per_m2": 3.3, "asymmetry": 0.48, "Vzz_axis": "at 64° to its shortest bond (to Cu)"}, "Pt2": {"Vzz_1e21_V_per_m2": -3.27, "asymmetry": 0.81, "Vzz_axis": "along its bonds to Cu and Pt"}, "Pt3": {"Vzz_1e21_V_per_m2": 4.51, "asymmetry": 0.53, "Vzz_axis": "at 44° to its shortest bond (to Cu)"}, "Pt4": {"Vzz_1e21_V_per_m2": -3.93, "asymmetry": 0.41, "Vzz_axis": "towards a neighbouring Pt"}, "Pt5": {"Vzz_1e21_V_per_m2": 1.78, "asymmetry": 0.57, "Vzz_axis": "at 70° to its shortest bond (to Pt)"}, "Cu1": {"Vzz_1e21_V_per_m2": 2.02, "asymmetry": 0.58, "isotope": "63Cu", "quadrupole_coupling_size_MHz": 10.8, "highest_NQR_line_MHz": 5.68}, "Cu2": {"Vzz_1e21_V_per_m2": 0.82, "asymmetry": 0.6, "isotope": "63Cu", "quadrupole_coupling_size_MHz": 4.35, "highest_NQR_line_MHz": 2.3}, "Cu3": {"Vzz_1e21_V_per_m2": 1.06, "asymmetry": 0.06, "isotope": "63Cu", "quadrupole_coupling_size_MHz": 5.66, "highest_NQR_line_MHz": 2.83}, "Cu4": {"Vzz_1e21_V_per_m2": -1.6, "asymmetry": 0.16, "isotope": "63Cu", "quadrupole_coupling_size_MHz": 8.49, "highest_NQR_line_MHz": 4.26}, "Cu5": {"Vzz_1e21_V_per_m2": -0.88, "asymmetry": 0.36, "isotope": "63Cu", "quadrupole_coupling_size_MHz": 4.68, "highest_NQR_line_MHz": 2.39}, "Cu6": {"Vzz_1e21_V_per_m2": -1.13, "asymmetry": 0.98, "isotope": "63Cu", "quadrupole_coupling_size_MHz": 6.0, "highest_NQR_line_MHz": 3.45}}}, "structure": {"cell": {"a": 4.574, "b": 5.981, "c": 6.02, "alpha": 107.78, "beta": 105.02, "gamma": 97.76}, "sites": [["Pt", "1a", 0, 0, 0], ["Pt", "1a", 0.0846, 0.8249, 0.3728], ["Pt", "1a", 0.2822, 0.4745, 0.0945], ["Pt", "1a", 0.379, 0.2951, 0.4688], ["Pt", "1a", 0.4662, 0.1043, 0.8255], ["Cu", "1a", 0.1835, 0.6458, 0.7309], ["Cu", "1a", 0.5517, 0.9223, 0.19], ["Cu", "1a", 0.641, 0.7377, 0.5524], ["Cu", "1a", 0.7334, 0.5591, 0.9137], ["Cu", "1a", 0.8271, 0.3758, 0.2829], ["Cu", "1a", 0.9155, 0.197, 0.6428]], "relaxed_in": "r²SCAN", "starting_structure": "a calculated one from the Alexandria database"}, "ground_state": {"method": "r²SCAN", "program": "dft", "energy_above_hull_meV_per_atom": 45, "magnetic_order": "none"}, "notes_on_the_results": {"notes": ["At Pt5, a coarser mesh of k-points changes the gradient by 9%.", "By Löwdin's projections in the DFT code, Pt1's d orbitals hold 9.13 electrons, and dxy + dx²−y² − (dxz + dyz)/2 − dz² is +0.01, with z along the axis of Vzz; Pt3's d orbitals hold 9.17 electrons, and dxy + dx²−y² − (dxz + dyz)/2 − dz² is −0.09, with z along the axis of Vzz; Pt4's d orbitals hold 9.18 electrons, and dxy + dx²−y² − (dxz + dyz)/2 − dz² is +0.09, with z along the axis of Vzz. These counts move charge from anions to cations, so they compare only between sites with like neighbours, and to about 0.03 electron. A positive imbalance makes Vzz more positive, but uneven p orbitals, which aren't counted, often outweigh it.", "The gradient at Pt1, Pt2, Pt3, Pt4 and Pt5 is what is left of large parts that cancel.", "At Cu1, Cu2, Cu3, Cu4, Cu5 and Cu6, a coarser mesh of k-points may change the gradient by up to a quarter, or by 0.04 × 10²¹ V/m² where it is small.", "We haven't compared a gradient at Pt1, Pt2, Pt3, Pt4 and Pt5 with measurement, so the known error doesn't cover it.", "Where the asymmetry is near 1, Vzz's sign and axis say little."]}, "run_times": {"this_property": ["r²SCAN single point with electric field gradients (11 atoms, 1,386 k-points): 5.0 min on 16 vCPUs (Intel Xeon).", "r²SCAN single point with electric field gradients on a coarser k-mesh as a check (11 atoms, 616 k-points): 22 s on 16 vCPUs (Intel Xeon).", "r²SCAN single point (11 atoms, 616 k-points): 71 s on 16 vCPUs (AMD EPYC).", "Together these used 1.7 vCPU-hours."]}}